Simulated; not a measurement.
{"formula": "BaCo3(P2O7)2", "space_group": "P2_1/c", "property": "a calculation that gave no result", "of": {"calculation": "the dielectric response"}, "method": {"name": "the dielectric response, for the crystal as relaxed in r²SCAN+U (U = 2.3 eV on Co)", "program": "dft"}, "notes": ["Perturbation theory here doesn't take r²SCAN+U with spin. So this calculation moves atoms for the vibrations and the Born charges, and takes the electronic permittivity from HSE06, or failing that from PBEsol. It also repeats the whole in PBEsol, for comparison.", "The remaining notes are on the crystal's structure and ground state.", "In our tests on oxides, the gap in r²SCAN with a U missed measured ones by 0.5 eV on average, and was about as often too wide as too narrow.", "r²SCAN+U can choose the wrong magnetic order, or give one to a crystal that really has none."], "structure": {"cell": {"a": 7.598, "b": 7.847, "c": 9.68, "beta": 112.83}, "sites": [["Ba", "2a", 0, 0, 0], ["Co", "2b", 0.5, 0, 0], ["Co", "4e", 0.3158, 0.123, 0.4739], ["P", "4e", 0.1103, 0.0478, 0.6991], ["P", "4e", 0.3996, 0.703, 0.1964], ["O", "4e", 0.0897, 0.5076, 0.8105], ["O", "4e", 0.1265, 0.165, 0.5812], ["O", "4e", 0.1926, 0.6358, 0.1792], ["O", "4e", 0.2343, 0.1106, 0.8586], ["O", "4e", 0.361, 0.6268, 0.6176], ["O", "4e", 0.4784, 0.5765, 0.1149], ["O", "4e", 0.49, 0.2078, 0.134]], "relaxed_in": "r²SCAN+U (U = 2.3 eV on Co)", "starting_structure": "a measured one from the Crystallography Open Database"}, "ground_state": {"method": "r²SCAN+U", "program": "dft", "energy_above_hull_meV_per_atom": 0, "magnetic_order": "antiferromagnetic"}, "notes_on_the_results": {"notes": ["It was stopped before it finished."]}, "run_times": {"this_calculation": ["r²SCAN+U finite-difference Γ-point phonons with their ground state, unfinished (44 atoms, 3×3×3 k-mesh, spin-polarised): 5.0 h on 16 vCPUs (AMD EPYC)."]}}